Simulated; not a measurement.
{"formula": "TiO2", "space_group": "Pbcn", "property": "point defect", "of": {"defect": "interstitial O"}, "method": {"name": "DD-RSH-CAM supercell at one k-point, with the atoms held where r²SCAN left them after a search in PBEsol, and corrected for its size", "program": "VASP 6.6.1, with our DFT code for the band gap and the permittivities, and pydefect 0.10.1 for the correction", "known_error": "This sort of defect wasn't checked systematically, but donors' levels deeper than 0.1 eV were 0.4 eV from measured ones on average, and anion vacancies' 0.2 eV."}, "notes": ["Charges from +2 to −2 were calculated, in a supercell of 96 atoms whose images lie 10.6 Å apart. There, at one mean-value k-point, away from Γ, VASP relaxed 19 defect structures with PBEsol, and then, with r²SCAN, the best at each charge that the defect held. A relaxation stops, often at its first step in the second functional, once it is predicted to gain under 4 meV more in the first or 8 meV in the second, and that gain is counted. One that runs out of steps may have up to 50 meV left. The size correction (after Kumagai and Oba) uses a static permittivity of 31 to 88 by axis.", "VASP then ran DD-RSH-CAM on six of the defect's structures and on the perfect cell, with the atoms held. Those are the states that were stable in r²SCAN or might become so, and the hybrid hasn't tested any other charge. The valence-band top is the perfect cell's highest level, moved by r²SCAN's step from its k-point to the true top, and the gap of 4.9 eV is DD-RSH-CAM's by our DFT code. DD-RSH-CAM's share of exact exchange falls from 100% at short range to 15% at long range, which is the inverse of the crystal's electronic permittivity, and is half way between at 0.3 Å. Where a band edge is made of d levels whose shell isn't full, DD-RSH-CAM's gap can be far too wide: by 1 to 3 eV in the monoxides from MnO to NiO (Liu et al., 2020, J. Phys.: Condens. Matter 32, 015502). In our tests it is 0.7 eV too wide in TiO₂, whose shell is empty, and in LiCoO₂, whose cobalt has no moment, it is 6.5 eV where HSE06 gives 4.2.", "Only the nearest neighbours are listed, so longer bonds may be left out.", "The remaining notes are on the crystal's structure and ground state.", "A real form can lie above another if it is made at high pressure or temperature. DFT can also misrank two forms, as r²SCAN puts rutile above anatase, and hcp Co above bcc.", "In a wide-gap oxide of Ti, V, Nb, Ta, Mo or W, the gap in r²SCAN is typically 0 to 15% below the measured edge of absorption, by our tests."], "caution": "Some of these results are doubtful; see the notes after them.", "structure": {"cell": {"a": 4.545, "b": 5.513, "c": 4.894}, "sites": [["Ti", "4c", 0, 0.1757, 0.25], ["O", "8d", 0.2289, 0.1182, 0.5808]], "relaxed_in": "r²SCAN", "starting_structure": "a measured one from the Crystallography Open Database"}, "values": {"host_band_gap_eV": 4.88, "stable_charges": null, "transition_levels": [{"charges": "+2/0", "above_valence_band_eV": 1.72, "below_conduction_band_eV": 3.16}, {"charges": "0/-2", "above_valence_band_eV": 3.22, "below_conduction_band_eV": 1.66}]}, "ground_state": {"method": "r²SCAN", "program": "our DFT code", "energy_above_hull_meV_per_atom": 8, "magnetic_order": "none"}, "notes_on_the_results": {"notes": ["The study in r²SCAN has these doubts. A separate search, for the crystal's doping limits, found this defect lower, with a formation energy at the valence-band top of 11.79 eV at a charge of −3. So which charges are stable isn't settled, nor is any level or energy that this undercuts. The hybrid ran only on its structures, so a level beside a charge of −3 isn't settled here either.", "As the Fermi level rises through the gap, the defect's charge seems to go from +2 to 0, then −2. (+2/0) lies 1.72 eV above the valence-band top and 3.16 eV below the conduction-band bottom. It takes more than one electron at once, but there the charge +1 lies 0.08 eV higher, so near that a negative U isn't shown. (0/−2) lies 3.22 eV above the valence-band top and 1.66 eV below the conduction-band bottom. It takes more than one electron at once (negative U), and there the charge −1 lies 0.82 eV higher.", "Counting from the valence-band top, the study from r²SCAN's energies, in HSE06's gap of 4.2 eV, has (+2/0) at 1.21 eV; (0/−2) at 2.35 eV. That puts (+2/0) 2.99 eV and (0/−2) 1.85 eV below HSE06's conduction-band bottom.", "At a charge of −2, it has 4 Ti at 2.03 to 2.12 Å and 3 O at 2.10 to 2.23 Å, and one O atom has moved 0.9 Å away from it. At a charge of 0, it has 1 O at 1.46 Å. At a charge of +2, it has 2 O at 1.46 Å.", "At a charge of +1, DD-RSH-CAM leaves a force of 1.9 eV/Å, net of any in the perfect cell, on an atom of a localised state that misses being stable by 0.08 eV, so that state might gain up to some tenths of an eV by relaxing.", "The remaining notes are on the crystal's structure and ground state.", "The crystal lies 8 meV per atom above another structure of this formula, a measured one (COD 7206075) in space group I4_1/amd."]}, "run_times": {"this_property": ["Our DFT code, r²SCAN DFPT permittivity and Born charges with their ground state (12 atoms, 72 k-points, further k-points of its own for the field's response): 8 s on 16 vCPUs (AMD EPYC).", "Our DFT code, RPA@r²SCAN dielectric matrix at one q-point with its ground state (12 atoms, 4 k-points, 1,101 empty bands, 150 eV screening cutoff): 17 s on 16 vCPUs (AMD EPYC).", "Our DFT code, DD-RSH-CAM single point (12 atoms, 54 k-points): 21 s on 16 vCPUs (AMD EPYC).", "Our DFT code, DD-RSH-CAM's screened stand-in single point with band energies (12 atoms, 54 k-points, bands at 4 k-points): 43 s on 16 vCPUs (AMD EPYC).", "Our DFT code, r²SCAN single point (12 atoms, 72 k-points): 7 s on 4 vCPUs (AMD EPYC).", "Our DFT code, HSE06 single point with band energies (12 atoms, 54 k-points, bands at 4 k-points): 35 s on 16 vCPUs (AMD EPYC).", "Our DFT code, r²SCAN single point with band energies (12 atoms, 192 k-points, bands at 4 k-points): 8 s on 4 vCPUs (AMD EPYC).", "Our DFT code, r²SCAN DFPT Γ-point phonons, permittivity and Born charges with their ground state (12 atoms, 72 k-points, further k-points of its own for the field's response): 19 s on 16 vCPUs (AMD EPYC).", "pydefect, finite-size charge corrections, 29 runs: 2 to 4 s each on 4 vCPUs (AMD EPYC), summing to 70 s.", "Its runs, timed or not, include those on the perfect crystal, and the semilocal search for the defect's structures."]}}